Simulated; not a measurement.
{"formula": "HgCdSeS", "space_group": "R3m", "property": "Seebeck coefficient against doping and temperature", "of": {"carriers": "holes"}, "method": {"name": "Boltzmann equation at a constant relaxation time, on HSE06's bands with spin–orbit coupling, as our own script fitted them to its levels and r²SCAN's", "program": "The DFT code and BoltzTraP2 26.3.1", "known_error": "In our tests on five undoped semimetals at 300 K, it had the wrong sign in two, and missed the measured coefficients by 8 to 79 μV/K, while it gave another, Fe₂VAl, a false gap of about 1 eV. In later tests with the DFT code on ScAs and WSi₂, whose bands overlap by over 1 eV, it had the right signs, and missed their small coefficients by up to 7 μV/K. In our tests on 16 doped crystals with gaps under 1 eV in r²SCAN, it missed 66 measured coefficients by 20 μV/K in the median, and nine in ten by under 70."}, "notes": ["BoltzTraP2 interpolated the bands from 148 k-points that symmetry leaves distinct, and misses further points near the edges by about 2 meV.", "The undoped values hang on the gap, and the coefficient above all on the assumption that electrons and holes have the same relaxation time. At 300 and 600 K they hold only for a perfect crystal, since a real one's defects can outnumber so few carriers. At 300 K the coefficient can be tens of μV/K off, since the sums count no state over 18 kT from the Fermi level.", "Each mass is that of one parabolic band with as many holes and the same conductivity or Seebeck coefficient. Those are of the holes alone, and count the undoped crystal's own among them.", "The values without an axis are for grains of all orientations side by side.", "While one sign of carrier conducts, the coefficient depends on how the relaxation time changes with energy, and not on its length. The second set of values has scattering in proportion to the density of states, which in doped crystals missed measurements by more, nearly always falling short, and sometimes had the wrong sign.", "Doping only moves the Fermi level in the static crystal's bands, which is crude at 10²¹ per cm³. Phonon drag and polarons are left out, and whether the crystal can be so doped or so heated isn't calculated.", "The remaining notes are on the crystal's structure and ground state.", "The ground state's two gaps alone don't show whether spin–orbit coupling has inverted the bands."], "caution": "Some of these results are doubtful; see the notes after them.", "values": {"net_doping_per_cm3": [1e+18, 1e+19, 1e+20, 1e+21], "seebeck_coefficient_microvolt_per_K": {"300 K": [402, 222, 103, 39], "600 K": [540, 354, 188, 77], "900 K": [89, 421, 251, 111]}, "seebeck_coefficient_with_scattering_by_density_of_states_microvolt_per_K": {"300 K": [296, 120, 28, 18], "600 K": [304, 236, 86, 36], "900 K": [-375, 79, 140, 55]}, "seebeck_coefficient_by_axis_microvolt_per_K": {"a": {"300 K": [399, 220, 102, 38], "600 K": [540, 353, 187, 75], "900 K": [158, 422, 249, 107]}, "c": {"300 K": [442, 256, 113, 48], "600 K": [541, 377, 201, 99], "900 K": [-237, 410, 276, 147]}}, "conductivity_over_relaxation_time_1e18_per_ohm_m_s": {"300 K": [0.071, 0.64, 4.4, 29], "600 K": [0.047, 0.45, 3.9, 28], "900 K": [0.084, 0.38, 3.5, 28]}, "conductivity_over_relaxation_time_by_axis_1e18_per_ohm_m_s": {"a": {"300 K": [0.1, 0.9, 6.2, 40], "600 K": [0.066, 0.64, 5.4, 39], "900 K": [0.1, 0.52, 4.8, 38]}, "c": {"300 K": [0.011, 0.11, 0.96, 6.8], "600 K": [0.0095, 0.092, 0.86, 7.2], "900 K": [0.044, 0.088, 0.81, 7.7]}}, "undoped_seebeck_coefficient_microvolt_per_K": {"300 K": -653, "600 K": -373, "900 K": -258}, "undoped_seebeck_coefficient_with_scattering_by_density_of_states_microvolt_per_K": {"300 K": -972, "600 K": -489, "900 K": -319}, "undoped_seebeck_coefficient_by_axis_microvolt_per_K": {"a": {"300 K": -553, "600 K": -325, "900 K": -223}, "c": {"300 K": -978, "600 K": -515, "900 K": -359}}, "undoped_conductivity_over_relaxation_time_1e18_per_ohm_m_s": {"300 K": 1.1e-05, "600 K": 0.0099, "900 K": 0.13}, "undoped_conductivity_over_relaxation_time_by_axis_1e18_per_ohm_m_s": {"a": {"300 K": 1.2e-05, "600 K": 0.011, "900 K": 0.14}, "c": {"300 K": 7.6e-06, "600 K": 0.0075, "900 K": 0.097}}, "undoped_carriers_of_each_sign_per_cm3": {"300 K": 25000000000000.0, "600 K": 2.8e+16, "900 K": 4.1e+17}, "fermi_level_below_the_valence_band_top_eV": {"300 K": [-0.05, 0.01, 0.11, 0.33], "600 K": [-0.19, -0.07, 0.07, 0.32], "900 K": [-0.34, -0.17, 0.02, 0.3]}, "conductivity_mass_in_electron_masses": {"300 K": [0.4, 0.44, 0.64, 0.98], "600 K": [0.61, 0.62, 0.72, 0.99], "900 K": [0.75, 0.76, 0.81, 1.0]}, "seebeck_mass_in_electron_masses": {"300 K": [0.49, 0.54, 0.8, 1.3], "600 K": [0.76, 0.78, 0.93, 1.3], "900 K": [0.97, 0.98, 1.1, 1.4]}, "highest_power_factor_over_relaxation_time_1e10_W_per_m_K2_s": {"300 K": 5.1, "600 K": 17, "900 K": 34}, "doping_at_that_power_factor_per_cm3": {"300 K": 3e+20, "600 K": 5e+20, "900 K": 1e+21}, "seebeck_coefficient_at_that_power_factor_microvolt_per_K": {"300 K": 69, "600 K": 101, "900 K": 111}, "with_a_coefficient_of_at_least_100_microvolt_per_K": {"highest_power_factor_over_relaxation_time_1e10_W_per_m_K2_s": {"300 K": 4.7}, "doping_at_that_power_factor_per_cm3": {"300 K": 1e+20}, "seebeck_coefficient_at_that_power_factor_microvolt_per_K": {"300 K": 100}}, "gap_of_these_bands_eV": 0.58}, "structure": {"cell": {"a": 4.239, "c": 20.782}, "sites": [["Hg", "3a", 0, 0, 0], ["Cd", "3a", 0, 0, 0.4917], ["Se", "3a", 0, 0, 0.6192], ["S", "3a", 0, 0, 0.1227]], "relaxed_in": "r²SCAN+rVV10", "starting_structure": "a calculated one from the Alexandria database"}, "ground_state": {"method": "r²SCAN+rVV10", "program": "dft", "energy_above_hull_meV_per_atom": 37, "magnetic_order": "none"}, "notes_on_the_results": {"notes": ["The bands are r²SCAN's, corrected by a fit to HSE06's own levels at 52 k-points. Near the edges the fit misses a point that is left out of it by about 5 meV, on average.", "The bands have a gap of 0.58 eV, against a gap of 0.13 eV in r²SCAN with spin–orbit coupling.", "Within 0.3 eV of their top, the valence bands have maxima at Γ (one valley) and at Γ (one valley, 0.16 eV lower).", "The undoped crystal's own electrons and holes change the coefficient by 10 μV/K or more up to 10¹⁹ per cm³ at 900 K, and the second set's often at heavier doping and lower temperature too. Those values hang on the gap, and on giving electrons and holes the same relaxation time.", "The highest power factor is sought among the dopings of 10¹⁷ to 10²¹ per cm³ that give the coefficient the carriers' own sign, and leave the Fermi level within 0.5 eV of the gap. At 900 K it is still rising at one of those limits. At 300 K its coefficient is under 100 μV/K in size, so the carriers' own conduction of heat would leave a poor thermoelectric.", "The remaining notes are on the crystal's structure and ground state.", "In r²SCAN+rVV10, a gap as narrow as this crystal's is often half the real one, or less."]}, "run_times": {"this_property": ["r²SCAN single point, 2 runs (4 atoms): 6 s (108 k-points) and 12 s (392 k-points) on 4 vCPUs (AMD EPYC).", "r²SCAN single point with band energies, 4 runs (4 atoms, 242 k-points): from 7 s (bands at 12 k-points) to 20 s (bands at 150 k-points) on 4 vCPUs (AMD EPYC), summing to 45 s.", "r²SCAN+SOC single point with band energies, 7 runs (4 atoms, 196 k-points): from 13 s (bands at 12 k-points) to 25 s (bands at 56 k-points) on 4 vCPUs (AMD EPYC), summing to 2.3 min.", "Gaussian-process model of a hybrid's correction to the bands, 3 runs: 1 s each on 4 vCPUs (Intel Xeon), summing to 3 s.", "HSE06+SOC single point with band energies, 2 runs (4 atoms, 64 k-points, light settings): 65 s (bands at 23 k-points) and 97 s (bands at 19 k-points) on 16 vCPUs.", "BoltzTraP2, band interpolation and Boltzmann transport (4 atoms, 8 bands, 148 irreducible k-points): 12 s on 4 vCPUs (Intel Xeon).", "BoltzTraP2, band interpolation and search for valleys (4 atoms, 8 bands, 148 irreducible k-points): 14 s on 4 vCPUs (Intel Xeon).", "Together these used 58 vCPU-minutes."]}}